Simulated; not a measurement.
{"formula": "VP2O7", "space_group": "Fdd2", "property": "surface energy and band edges", "of": {"face": "(0 1 0)", "termination": "O, with P at 1.30 Å beneath it as cut"}, "method": {"name": "r²SCAN+U (U = 1 eV on V) on a slab, with HSE06 for the band edges that are marked so", "program": "dft", "known_error": "Magnets with a gap are untested, and on ten faces of other crystals ionisation energies were on average 0.8 eV too low in r²SCAN and 0.4 eV off in HSE06, and up to 1.7 and 1.1 too low. No slab in those tests had a U."}, "notes": ["The slab was started in the crystal's magnetic order, and no other was tried at the face.", "The band edges are the crystal's own, and leave out the face's states in the gap.", "The moments are sizes, for each element's outermost atoms, however deep those lie. Each is within a sphere whose radius is about 0.4 of its atom's shortest bond, so a change in that bond at the face changes the value by that alone.", "The cut isn't flat, but goes round some atoms.", "The cut breaks 6.1 V–O (1.98 Å) bonds per nm², for the two new faces together.", "In the slab's middle, the orbitals that have a U started from the crystal's own filling. Near its faces they went on from a thinner slab's, which had started from that too. The free atoms were slightly shaken. The outer ions' other fillings weren't searched, and one may lie lower.", "The slab is bare and stoichiometric. A learned potential (PET-OMat) chose its cut and starting positions, from which r²SCAN+U relaxed it, with its middle held. A reconstruction may have been missed.", "The remaining notes are on the crystal's structure and ground state.", "r²SCAN+U can choose the wrong magnetic order, or give one to a crystal that really has none.", "A U can give moments to a compound with one d electron that really has none, as it does the metal SrVO₃, and VO₂, whose ions really pair."], "caution": "Some of these results are doubtful; see the notes after them.", "values": {"surface_energy_J_per_m2": 0.77, "ionisation_energy_eV": 8.16, "electron_affinity_eV": 5.61, "ionisation_energy_hse06_eV": 9.26, "electron_affinity_hse06_eV": 5.02, "gap_at_face_eV": 2.04, "empty_surface_states_below_conduction_bottom_eV": 0.5, "tensile_surface_stress_averaged_over_directions_N_per_m": 0.8, "outer_atoms_move_out_from_slab_middle_A": {"O": 0.01}, "moment_within_spheres_of_topmost_atoms_μB": {"V": 0.71}, "their_moment_within_spheres_in_the_crystal_μB": {"V": 0.72}}, "structure": {"cell": {"a": 15.522, "b": 15.589, "c": 4.246}, "sites": [["V", "8a", 0, 0, 0], ["P", "16b", 0.0448, 0.2055, 0.2258], ["O", "8a", 0, 0, 0.6271], ["O", "16b", 0.029, 0.1222, 0.07], ["O", "16b", 0.0292, 0.2816, 0.9807], ["O", "16b", 0.1201, 0.4721, 0.6254]], "relaxed_in": "r²SCAN+U (U = 1 eV on V)", "starting_structure": "a calculated one from the Open Quantum Materials Database", "slab": {"atoms": 60, "thickness_A": 23.4, "surface_cell": {"a": 4.25, "b": 8.05, "gamma": 105.3}}}, "ground_state": {"method": "r²SCAN+U", "program": "dft", "energy_above_hull_meV_per_atom": 28, "magnetic_order": "antiferromagnetic"}, "notes_on_the_results": {"notes": ["In HSE06 the crystal and the slab may have their open shells in different states, so its band edges are less sure.", "The remaining notes are on the crystal's structure and ground state.", "The crystal lies 28 meV per atom above another structure of this formula, one from Alexandria in space group P-1."]}, "run_times": {"this_property": ["The learned potential PET-OMat, first guess at the structure, which DFT may not use (20 atoms): 12 s on 4 vCPUs (AMD EPYC).", "The learned potential PET-OMat, screening and relaxations of candidate slabs, 4 runs: from 1.9 min (at most 96 atoms, 1 face) to 18 min (at most 200 atoms, 5 faces) on 16 vCPUs (AMD EPYC), summing to 35 min.", "r²SCAN+U relaxation in a fixed cell, 10 runs (spin-polarised): from 27 s (20 atoms, 60 k-points, 6 steps) to 8.1 min (120 atoms, 9 k-points, cell with vacuum, 7 steps) on 16 vCPUs (AMD EPYC), summing to 24 min.", "r²SCAN+U single point, 16 runs (spin-polarised): from 13 s (20 atoms, 60 k-points) to 25 min (120 atoms, 35 k-points, cell with vacuum) on 16 vCPUs (AMD EPYC), summing to 51 min.", "r²SCAN+U single point with band energies, 3 runs (spin-polarised, cell with vacuum): from 2.1 min (60 atoms, 15 k-points, bands at 35 k-points) to 6.5 min (120 atoms, 12 k-points, bands at 17 k-points) on 16 vCPUs (AMD EPYC), summing to 11 min.", "r²SCAN+U single point with band energies (20 atoms, 24 k-points, bands at 1 k-point, spin-polarised): 20 s on 4 vCPUs (AMD EPYC).", "HSE06 single point with band energies (20 atoms, 24 k-points, bands at 1 k-point, spin-polarised): 56 s on 16 vCPUs (AMD EPYC).", "HSE06 single point, 2 runs (40 atoms, 6 k-points, spin-polarised, cell with vacuum): 12 to 15 min each on 16 vCPUs (AMD EPYC).", "HSE06 single point (80 atoms, 4 k-points, spin-polarised, cell with vacuum): 67 min on 32 vCPUs (AMD EPYC).", "Together these used 76 vCPU-hours.", "These runs were for 3 cuts of its faces together."]}}